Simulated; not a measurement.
{"property": "binding energies and charge levels of a defect pair", "host": "wurtzite GaN", "formula": "GaN", "space_group": "P6_3mc", "defect": "B on a site of Ga next to Fe on a site of Ga", "symbol": "B_Ga–Fe_Ga", "method": "The defects' values and the gaps are calculated by DFT, and not measured. The main ones are the hybrid HSE06's, with r²SCAN's beside them where those were obtained. The program is the DFT code, a plane-wave PAW code, at 420 eV, with one mean-value k-point in each supercell. In every functional the cell is held at r²SCAN's lattice, and the host's sites and the distances between them are r²SCAN's. At each charge r²SCAN relaxed many starts in the small cell (sites, bonds made or broken, spins and random moves), and the best of those in the main cell. HSE06 then relaxed the best few at the charges that might be stable, with further starts where a carrier might settle on one atom. Charged cells have Kumagai and Oba's correction (Phys. Rev. B 89, 195205), by our own code, with the static permittivity. Band edges are the perfect crystal's in the same functional, a hybrid's from a coarse mesh plus r²SCAN's change to a fine one, and they aren't shifted to the measured gap. As a check of the size, r²SCAN's lowest structures were relaxed again in the large cell. There is no spin–orbit coupling, dispersion term or vibrational energy. Each run's spin is collinear and fixed. Open shells with no net spin were tried only on dangling bonds in a covalent crystal, or where some moments had turned over by themselves. Holes on separate anions were mostly tried only with parallel spins, so their net spin is undecided.", "known_error": "Against 60 measured levels of pairs, most of them in Si and none a deep one in an oxide, this method's HSE06 missed by 0.09 eV on average and by at most 0.42, so close levels or spins may be in the wrong order, and 14 of the 60 came out metastable or at or beyond a band's edge. Against 18 measured binding energies HSE06 missed by 0.21 eV on average and by at most 0.74, nearly always binding too strongly. Other functionals' values weren't checked against measurements. Levels in wide-gap oxides and nitrides are probably less sure, since they move with the share of exact exchange. The large cell moved about 95% of r²SCAN's levels and bindings by 0.09 eV or less, though it tends to move a layered host's further. Searching 61 defects again, with three times the random moves, found a lower state in HSE06 for 5 of them, by 0.2 to 0.5 eV, and at 7 of 183 stable charges.", "definitions": "The two parts are nearest neighbours of their kinds of site, and an interstitial lies beside its partner or on an atom beside it. A binding energy is the separate parts' energy less the pair's, so it's positive where they attract. At a fixed charge the parts share it in the cheapest way that their counted states allow, which may leave a hole (h⁺) or an electron (e⁻) to the crystal. At a given Fermi level each has its own stable charge, and electrons come and go at that level. A neutral defect is the lowest of its neutral state and its charged ones with their carriers given to the crystal, at the band's edge or self-trapped. Each charge has the lowest sites, shape and spin that were found for it, so a level may join states on unlike sites. Levels are thermodynamic. Stable charges, structures and unlabelled values are HSE06's. A level at or just beyond an edge is of a localised state, and may lie inside the real gap, above all where HSE06's is too narrow. Another functional's values are for the same charges, from its own valence band, and may lie outside its own gap. They're left out where no such state was obtained in it, or its lowest isn't counted. A state isn't counted if a carrier has over 30% of its weight spread on the far half of the atoms, so shallow, hydrogen-like levels are missing, and such a donor or acceptor shows as charged across the gap. Nor is one in which the host breaks down at an extreme charge, by joining its anions with more holes than the parts bring or by further atoms leaving their sites, though most that have a milder charge's shape do count, as do most pairs with v_O at +2. Such states weren't searched in full. A state's energy is its cell's less the perfect cell's, with its electrons exchanged at the valence band's top and no reservoir for its atoms. Its nearest atoms are in Å from its middle. An atom's moment is the spin in its share of the cell, which can be a neighbour's dangling bond's. A small v is a vacancy.", "notes_with_values_in_HSE06_unless_they_name_another_method": [], "band_gap_eV": {"HSE06": 3.2, "r2SCAN": 2.35}, "binding_energies": {"at_fixed_charge": [{"reaction": "B_Ga(+1) + Fe_Ga(0) → B_Ga–Fe_Ga(+1)", "binding_eV": {"HSE06": 0.22, "r2SCAN": 0.54, "r2SCAN_in_the_large_cell": 0.55}}, {"reaction": "B_Ga(0) + Fe_Ga(0) → B_Ga–Fe_Ga(0)", "binding_eV": {"HSE06": 0.03, "r2SCAN": 0.04, "r2SCAN_in_the_large_cell": 0.03}}, {"reaction": "B_Ga(0) + Fe_Ga(-1) → B_Ga–Fe_Ga(-1)", "binding_eV": {"HSE06": 0.19, "r2SCAN": 0.2, "r2SCAN_in_the_large_cell": 0.18}}], "by_fermi_level_in_HSE06": [{"fermi_level": "the valence band's top", "reaction": "B_Ga(+1) + Fe_Ga(0) → B_Ga–Fe_Ga(+1)", "binding_eV": {"HSE06": 0.22}}, {"fermi_level": "mid-gap", "reaction": "B_Ga(0) + Fe_Ga(0) → B_Ga–Fe_Ga(0)", "binding_eV": {"HSE06": 0.03}}, {"fermi_level": "the conduction band's bottom", "reaction": "B_Ga(0) + Fe_Ga(-1) → B_Ga–Fe_Ga(-1)", "binding_eV": {"HSE06": 0.19}}], "between_neutral_defects_in_HSE06": {"binding_eV": {"HSE06": 0.03}, "with_their_carriers_in_the_crystal": []}}, "stable_charges_in_HSE06": [1, 0, -1], "charge_transition_levels": [{"transition": "(+1/0)", "above_valence_band_eV": {"HSE06": 0.23, "r2SCAN": 0.08, "r2SCAN_in_the_large_cell": 0.07}, "below_conduction_band_in_HSE06_eV": 2.96}, {"transition": "(0/-1)", "above_valence_band_eV": {"HSE06": 2.59, "r2SCAN": 2.35, "r2SCAN_in_the_large_cell": 2.36}, "below_conduction_band_in_HSE06_eV": 0.61}], "parts_alone": {"B_Ga": {"stable_charges_in_HSE06": [1, 0], "charge_transition_levels": [{"transition": "(+1/0)", "above_valence_band_eV": {"HSE06": 0.04, "r2SCAN": -0.42, "r2SCAN_in_the_large_cell": -0.44}, "below_conduction_band_in_HSE06_eV": 3.15}]}, "Fe_Ga": {"stable_charges_in_HSE06": [0, -1], "charge_transition_levels": [{"transition": "(0/-1)", "above_valence_band_eV": {"HSE06": 2.75, "r2SCAN": 2.51, "r2SCAN_in_the_large_cell": 2.51}, "below_conduction_band_in_HSE06_eV": 0.45}]}}, "states": [{"method": "HSE06", "charge": 3, "stable_for_fermi_levels_eV": null, "net_spin_μB": 2, "structure": "One B lies 0.52 Å from a 4-fold site of Ga, with 3 N at 1.52 to 1.53 Å. One Fe lies on a 4-fold site of Ga, with 4 N at 1.65 to 1.80 Å. Those two atoms are 3.65 Å apart. Its largest moments, in μB, are 2.02 on Fe.", "energy_eV": {"HSE06": 2933.979}, "of_which_Kumagai_Oba_correction_eV": 1.163}, {"method": "HSE06", "charge": 2, "stable_for_fermi_levels_eV": null, "net_spin_μB": 3, "structure": "One Fe lies on a 4-fold site of Ga, with 4 N at 1.71 to 1.90 Å. One B lies 0.53 Å from a 4-fold site of Ga, with 3 N at 1.53 Å. Those two atoms are 3.67 Å apart. Its largest moments, in μB, are 3.14 on Fe, -0.38 on N, 0.12 on N and 0.11 on N. With opposed moments it may be a broken-symmetry stand-in, in which case the true spin state and the gaps to other spins may differ.", "energy_eV": {"HSE06": 2933.507}, "of_which_Kumagai_Oba_correction_eV": 0.492}, {"method": "HSE06", "charge": 1, "stable_for_fermi_levels_eV": [0.0, 0.23], "net_spin_μB": 4, "structure": "One B lies 0.51 Å from a 4-fold site of Ga, with 3 N at 1.53 Å. One Fe lies on a 4-fold site of Ga, with 4 N at 1.86 to 1.96 Å. Those two atoms are 3.64 Å apart. Its largest moments, in μB, are 3.94 on Fe, -0.48 on N, 0.17 on N and 0.17 on N. With opposed moments it may be a broken-symmetry stand-in, in which case the true spin state and the gaps to other spins may differ.", "energy_eV": {"HSE06": 2933.263}, "of_which_Kumagai_Oba_correction_eV": 0.093, "nearest_atoms": ["B -1.81 -0.13 0.10", "Fe 1.81 0.13 -0.10", "N -1.47 -1.45 -0.58", "N -2.78 0.84 -0.58", "N -1.49 0.06 1.59", "N 0.41 1.14 -0.78", "N 3.39 1.05 -0.72", "N 1.78 -1.72 -0.72", "N 1.78 0.11 1.86"], "next_state_found": {"method": "HSE06", "higher_by_eV": {"HSE06": 0.14}, "net_spin_μB": 6, "structure": "One B lies 0.52 Å from a 4-fold site of Ga, with 3 N at 1.52 to 1.53 Å. One Fe lies on a 4-fold site of Ga, with 4 N at 1.94 to 2.06 Å. Those two atoms are 3.16 Å apart. Its largest moments, in μB, are 4.14 on Fe, 0.82 on N, 0.19 on N, 0.17 on N, 0.16 on N and 0.14 on N."}}, {"method": "HSE06", "charge": 0, "stable_for_fermi_levels_eV": [0.23, 2.59], "net_spin_μB": 5, "structure": "One B lies on a 4-fold site of Ga, with 4 N at 1.65 to 1.68 Å. One Fe lies on a 4-fold site of Ga, with 4 N at 1.95 to 2.02 Å. Those two atoms are 3.12 Å apart. Its largest moments, in μB, are 4.13 on Fe, 0.18 on N, 0.17 on N, 0.15 on N and 0.15 on N.", "energy_eV": {"HSE06": 2933.495}, "of_which_Kumagai_Oba_correction_eV": 0, "nearest_atoms": ["B -0.78 -1.35 0.00", "Fe 0.78 1.35 0.00", "N -0.79 0.20 -0.54", "N -2.13 -2.14 -0.54", "N 0.58 -2.13 -0.54", "N -0.77 -1.35 1.68", "N 2.42 0.50 -0.64", "N 0.82 1.42 1.96", "N 0.80 3.23 -0.64"]}, {"method": "HSE06", "charge": -1, "stable_for_fermi_levels_eV": [2.59, 3.2], "net_spin_μB": 4, "structure": "One B lies on a 4-fold site of Ga, with 4 N at 1.58 to 1.70 Å. One Fe lies on a 4-fold site of Ga, with 4 N at 2.04 to 2.08 Å. Those two atoms are 3.13 Å apart. Its largest moments, in μB, are 3.63 on Fe.", "energy_eV": {"HSE06": 2936.086}, "of_which_Kumagai_Oba_correction_eV": 0.23, "nearest_atoms": ["B -0.78 -1.35 0.01", "Fe 0.78 1.35 -0.01", "N -0.82 0.13 -0.54", "N -2.13 -2.18 -0.53", "N 0.60 -2.15 -0.53", "N -0.76 -1.36 1.70", "N 2.50 0.46 -0.66", "N 0.85 3.31 -0.63", "N 0.83 1.42 2.05"]}], "search": {"charges_tried": [-2, -1, 0, 1, 2, 3, 4], "r2SCAN_relaxations_in_the_small_cell": 424, "r2SCAN_relaxations_in_the_main_cell": 33, "HSE06_relaxations": 12}, "host_crystal": {"lattice": "relaxed in r²SCAN", "primitive_cell_Å": ["3.1830 0.0000 0.0000", "-1.5915 2.7566 0.0000", "0.0000 0.0000 5.1833"], "atoms_Å": ["Ga 0.0000 1.8377 0.0001", "Ga 1.5915 0.9189 2.5917", "N 0.0000 1.8377 1.9530", "N 1.5915 0.9189 4.5447"], "static_permittivity_in_r2SCAN_xx_yy_zz": [9.6, 9.6, 10.6], "supercells": {"small": {"atoms": 72, "nearest_image_Å": 9.9}, "main": {"atoms": 156, "nearest_image_Å": 12.6, "matrix": [[3, -1, 1], [-2, -3, 2], [1, -2, -2]], "k_point": [0.23, 0.27, 0.25]}, "large": {"atoms": 312, "nearest_image_Å": 16.4}}}, "run_times": ["search of many r²SCAN relaxations, four at a time, in the small cell, 9 runs (72 atoms): 838 to 3,955 s each on 16 vCPUs (AMD EPYC).", "r²SCAN relaxation, in the main cell, 38 runs: 49 to 765 s each on 8 vCPUs (AMD EPYC, Intel Xeon).", "HSE06 band edges, in the primitive cell (4 atoms): 11 s on 32 vCPUs (AMD EPYC).", "r²SCAN band edges, in the primitive cell, 2 runs (4 atoms): 6 to 9 s each on 32 vCPUs (AMD EPYC).", "HSE06 relaxation, in the main cell, 13 runs: 6 to 26 s each on one H100.", "r²SCAN relaxation, in the large cell: 58 s on 32 vCPUs (AMD EPYC).", "r²SCAN relaxation, in the large cell, 3 runs: 8 to 12 s each on one H100."]}